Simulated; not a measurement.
{"formula": "NbPd3", "space_group": "I4/mmm", "property": "pair of antisites", "of": {"defect": "Nb and Pd on each other's sites", "charge": 0}, "method": {"name": "r²SCAN supercell, relaxed in a fixed cell", "program": "dft", "known_error": "It wasn't checked against measurement; in seven tests a larger cell changed it by up to 0.34 eV, and may change it by more where the two atoms aren't neighbours or leave their sites."}, "notes": ["Two nearby atoms of unlike elements, from among Nb and Pd, were exchanged in a supercell of 64 atoms that repeats every 11.0 Å, and all atoms were relaxed in the fixed cell.", "An element's sites are numbered in the order in which the structure lists them."], "structure": {"cell": {"a": 3.901, "c": 8.027}, "sites": [["Nb", "2a", 0, 0, 0], ["Pd", "2b", 0, 0, 0.5], ["Pd", "4d", 0, 0.5, 0.25]], "relaxed_in": "r²SCAN", "starting_structure": "a measured one from the Crystallography Open Database"}, "values": {"energy_to_exchange_two_nearby_atoms_eV": 1.8}, "ground_state": {"method": "r²SCAN", "program": "dft", "energy_above_hull_meV_per_atom": 0, "magnetic_order": "none"}, "notes_on_the_results": {"notes": ["The cheapest pair is Nb–Pd2 (2.80 Å), whose exchange takes 1.80 eV.", "The mean distance to the atoms that were nearest to each site goes from 2.78 to 2.80 Å with Pd on Nb's site and from 2.78 to 2.80 Å with Nb on Pd2's site.", "It has a moment of 0.87 μB.", "A learned potential (PET-OMat) gave DFT its first guesses, and found no other low minimum by pushing the atoms around this pair, leaving aside any in which it goes back. Also relaxed: Nb–Pd1 (2.76 Å), 0.02 eV higher."]}, "run_times": {"this_property": ["The learned potential PET-OMat, relaxations of a supercell with an antisite pair (64 atoms, 2 defect positions): 23 s on 16 vCPUs (Intel Xeon).", "r²SCAN relaxation in a fixed cell, 4 runs (64 atoms, 16 k-points): from 6.4 min (4 steps) to 11 min (5 steps) on 16 vCPUs, summing to 36 min.", "r²SCAN single point, 4 runs (64 atoms): from 3.1 min to 8.5 min (both of those: 16 k-points, spin-polarised) on 16 vCPUs, summing to 23 min.", "r²SCAN single point, 2 runs (4 atoms): 2 s (256 k-points) and 6 s (2,304 k-points) on 4 vCPUs (AMD EPYC).", "r²SCAN single point (64 atoms, 144 k-points, spin-polarised): 39 min on 32 vCPUs (Intel Xeon).", "Together these used 36 vCPU-hours.", "Its runs, timed or not, include those on the perfect crystal."]}}